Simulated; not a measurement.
{"formula": "Rh2Ir2Cu", "space_group": "P-3m1", "property": "orbital make-up of the electronic states", "method": {"name": "r²SCAN, with Löwdin's projections of the states", "program": "our DFT code", "known_error": "In our tests on 61 crystals, our DFT code and VASP agreed within 0.05 eV on a centre and 1 point on a share nine times in ten, but another choice of orbitals often changes a share by 10 to 60% of itself, and typically moves a centre by 0.1 eV, or by 0.3 for an early metal's d and 0.7 for a metal's p."}, "notes": ["Our DFT code projects the states on free atoms' orbitals, made orthogonal by Löwdin's method, and our own script averages over energy, so counts and shares are approximate.", "A shell's centre is the mean energy of the middle 80% of its filled states, over all its element's atoms, and its marks are the means around their 10% and 90% points. Its count includes its share of the bonds, so a formally empty shell has one too.", "Energies are from the Fermi level, and states are counted down to −12 eV. A shell may have gaps between its marks, so its centre is a mean and needn't be a level. Weight in a distant band can pull a mark far out, and the centre too.", "Densities of states are of both spins, and are converged to about 5%, except beside narrow peaks and in dips. Those at the Fermi level are averaged over about 0.1 eV, so beside a steep edge they take in its tail.", "The rest of the states lies in shells that aren't named, such as most elements' outer s, or in no orbital, as between the atoms. Most metals' empty p shells aren't projected on, so their neighbours' counts and shares take in part of that weight.", "These states are calculated without spin–orbit coupling, which would split Ir 5d."], "structure": {"cell": {"a": 2.698, "c": 10.821}, "sites": [["Rh", "2d", "1/3", "2/3", 0.1945], ["Ir", "2d", "1/3", "2/3", 0.6025], ["Cu", "1a", 0, 0, 0]], "relaxed_in": "r²SCAN", "starting_structure": "a calculated one from the Alexandria database"}, "values": {"filled_shells": {"Rh 4d": {"electrons_per_atom": 8.2, "centre_eV": -2.96, "lower_mark_eV": -5.5, "upper_mark_eV": -0.6}, "Ir 5d": {"electrons_per_atom": 7.8, "centre_eV": -4.1, "lower_mark_eV": -7.0, "upper_mark_eV": -0.9}, "Cu 3d": {"electrons_per_atom": 9.7, "centre_eV": -2.67, "lower_mark_eV": -4.1, "upper_mark_eV": -1.3}}, "states_at_the_fermi_level_per_eV_per_atom": 1.36, "mean_states_per_eV_per_atom_in_ranges_from_the_fermi_level": {"−1.5 to 0 eV": 1.09, "−0.3 to 0 eV": 1.15, "0 to 0.3 eV": 1.09, "0 to 1.5 eV": 0.88}, "shares_at_the_fermi_level_percent": {"Rh 4d": 53, "Ir 5d": 37, "Cu 3d": 5, "the rest": 5}, "states_at_the_fermi_level_per_eV_per_atom_of_its_element": {"Rh 4d": 1.8, "Ir 5d": 1.26, "Cu 3d": 0.36}}, "ground_state": {"method": "r²SCAN", "program": "our DFT code", "energy_above_hull_meV_per_atom": 76, "magnetic_order": "none"}, "notes_on_the_results": {"notes": ["Within 1.5 eV of the Fermi level the density of states, per eV and atom and averaged over about 0.1 eV, is highest (1.46) at +0.50 eV. Within 1.5 eV of the Fermi level it is lowest (0.30) at the upper end of that range."]}, "run_times": {"this_property": ["Our DFT code, r²SCAN single point with density of states (5 atoms, 900 k-points, 4,704-point k-mesh for the density of states): 52 s on 4 vCPUs (Intel Xeon)."]}}